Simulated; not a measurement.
{"material": "amorphous In₇₁Ga₂₃Sn₆ oxide", "nominal_atomic_percent": {"Ga": 9.09, "In": 28.06, "O": 60.47, "Sn": 2.37}, "how_its_cells_were_made": "The learned potential PET-MAD-S 1.6 cooled 6 melts of about 100 atoms (starting temperature 3200 to 3600 K) at 70 to 240 K/ps, with its pressure corrected to DFT's, to 45% of their starting temperature, and then to 300 K in a few ps. VASP, in r²SCAN+rVV10 without spin, then relaxed each glass's atoms and volume at 0 K. Springs kept the hot anions from pairing. So fast a quench leaves more disorder than a real glass has, and the composition may really crystallise or unmix.", "cell": "Number 5 of 6. One cell's values scatter about the glass's.", "atoms_in_the_cell": {"Ga": 9, "In": 29, "O": 61, "Sn": 2}, "structure": {"method": "A learned potential's quench, last relaxed in r²SCAN+rVV10 by our DFT code.", "cubic_cell_side_angstrom": 10.911, "positions_angstrom": {"Ga": [[9.09, 0.04, 0.52], [8.9, 5.74, 9.4], [0.48, 2.09, 0.34], [10.29, 7.75, 0.34], [0.0, 5.87, 2.95], [3.41, 10.51, 4.42], [0.59, 9.57, 5.92], [4.0, 10.32, 8.88], [9.34, 1.16, 8.2]], "In": [[7.4, 3.43, 7.27], [1.45, 8.87, 2.23], [5.2, 3.3, 1.92], [5.81, 5.07, 10.29], [8.76, 3.78, 0.86], [1.91, 5.32, 0.62], [2.07, 3.37, 3.62], [0.03, 3.7, 8.41], [0.93, 6.95, 8.12], [5.89, 8.91, 3.65], [6.29, 7.34, 8.22], [0.97, 10.54, 9.45], [6.43, 1.47, 10.21], [9.27, 8.95, 3.33], [7.55, 1.04, 4.21], [9.33, 6.53, 5.89], [3.4, 0.53, 1.43], [3.83, 8.03, 6.19], [6.28, 8.96, 0.18], [3.69, 4.83, 7.01], [9.04, 8.95, 8.24], [6.34, 10.58, 7.0], [4.36, 6.42, 2.43], [3.18, 7.94, 10.34], [7.75, 6.41, 2.18], [9.77, 3.55, 4.95], [4.88, 2.46, 5.04], [6.25, 5.67, 5.06], [1.77, 1.55, 6.7]], "O": [[6.19, 2.31, 3.42], [10.74, 5.37, 4.78], [0.86, 8.87, 0.22], [10.12, 10.51, 2.0], [7.76, 5.73, 0.19], [2.09, 6.27, 9.7], [2.37, 9.11, 8.77], [4.32, 10.16, 2.82], [0.11, 7.75, 3.36], [5.61, 3.95, 6.33], [5.15, 7.09, 10.05], [10.68, 8.18, 6.82], [7.87, 2.16, 8.88], [9.58, 2.72, 6.96], [4.27, 9.83, 10.73], [7.24, 10.88, 0.52], [7.26, 5.28, 8.58], [3.59, 2.24, 2.74], [4.41, 1.9, 0.09], [3.4, 1.07, 5.52], [9.88, 7.37, 9.49], [5.11, 9.83, 5.35], [1.65, 3.44, 10.57], [0.03, 6.19, 1.06], [9.26, 1.98, 3.72], [4.7, 7.24, 4.3], [4.48, 4.02, 8.94], [6.65, 1.51, 6.01], [2.87, 7.5, 1.48], [7.56, 10.07, 3.57], [6.02, 7.78, 1.86], [9.54, 1.86, 0.58], [5.44, 0.6, 8.63], [9.86, 4.33, 10.07], [2.8, 0.89, 8.59], [4.16, 4.91, 0.91], [2.48, 6.53, 6.83], [0.69, 2.44, 2.2], [2.08, 3.38, 7.76], [1.7, 0.69, 0.21], [1.79, 5.19, 2.72], [4.89, 9.05, 7.79], [6.71, 3.28, 0.43], [1.85, 10.76, 3.06], [0.54, 10.87, 7.24], [9.74, 10.41, 9.73], [0.02, 1.73, 9.14], [7.99, 7.26, 4.14], [8.09, 4.73, 5.66], [10.25, 5.55, 7.71], [7.26, 8.8, 9.33], [0.77, 2.22, 4.9], [5.19, 6.45, 6.73], [8.46, 10.7, 7.25], [6.03, 5.16, 2.99], [3.4, 4.0, 5.06], [2.32, 9.24, 5.32], [7.95, 7.67, 6.94], [9.21, 4.84, 2.62], [8.8, 8.19, 1.34], [10.41, 10.28, 4.63]], "Sn": [[3.18, 2.63, 9.53], [0.05, 0.9, 3.36]]}}, "density": {"method": "The volume that VASP's r²SCAN+rVV10 gave after the learned potential's quench.", "known_error": "It was 4% from the measured density (root mean square) in 45 oxide glasses and dense films.", "g_per_cm3": 6.61}, "thermal_conductivity": {"method": "Calculated by the harmonic theory of Allen and Feldman, in r²SCAN+rVV10 without spin, by our plane-wave PAW DFT code. That relaxed the cell's atoms again at its volume, to 0.003 eV/Å, and found its force constants by perturbation theory, at 500 eV and Γ. They were interpolated to 4×4×4 wavevectors, with the long-ranged forces of the Born charges. A mode's diffusivity sums its couplings to the others by the heat flux, and we gave that sum's delta function a Gaussian's standard deviation of 1 meV, which is four spacings of the lower half of the modes. The modes have Bose–Einstein statistics, and the structure is frozen at every temperature. Anharmonicity, the long free paths of sound waves, any electrons' heat and a film's interfaces are left out.", "known_error": "It usually reads low, and it failed its check on films. For about 55 bulk oxide glasses at room temperature, it gave a median 0.8 of the measured value, and 0.65 to 1.1 for eight in ten. About a quarter of those were measured as diffusivities, which we multiplied by our own heat capacities. For 19 oxide and nitride films the median was 0.8 too, but that range was 0.5 to 1.6, and it predicted the changes between one laboratory's films no better than assuming none. In–Zn and In–Ga–Zn oxides read 0.45 to 0.75, and no oxide of Hf or Zr could be checked. Other temperatures are nearly unchecked, and the cold values can be much lower still, as Si₃N₄'s was at 100 K.", "at_300_k_w_per_m_k": 0.763, "along_x_y_and_z_at_300_k_w_per_m_k": [0.737, 0.793, 0.759], "by_temperature_w_per_m_k": {"100 K": 0.43, "150 K": 0.562, "200 K": 0.654, "250 K": 0.718, "300 K": 0.763, "400 K": 0.818, "500 K": 0.847, "600 K": 0.864}}, "dielectric_response": {"method": "Perturbation theory in r²SCAN+rVV10 by our DFT code, on a shifted 2×2×2 mesh, with the ions' part from the harmonic modes at Γ. One soft mode can dominate that part in a cell.", "known_error": "These weren't themselves checked against measurements. In 356 oxide cells both constants were a median 2% above those of a method in VASP, whose static constant erred by about 25% against measured oxides. That one was 1.6 to 1.8 times too high for five of nine films with much La or Zr, and only 0.4 to 0.6 of the four highest measured constants, those of Nb₂O₅, SrTa₂O₆, LaLuO₃ and a bismuth borate.", "electronic_dielectric_constant": 4.34, "static_dielectric_constant": 17.0, "mean_born_charges_e": {"Ga": 3.0, "In": 3.27, "O": -2.13, "Sn": 3.97}}, "notes_on_the_results": {"remarks": ["1 of the 6 melts showed Bragg peaks at first, and ended amorphous only when cooled again, faster."]}, "run_times": ["r²SCAN+rVV10 relaxation, perturbation theory with a field and Allen–Feldman sums in our DFT code (101 atoms): 770 s on 16 vCPUs (AMD EPYC)."]}